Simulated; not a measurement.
{"formula": "Mg14CoCrO16", "space_group": "P4/mmm", "property": "Bader charges", "method": {"name": "r²SCAN+U (U = 2.3 eV on Co and 1 eV on Cr), with Bader's analysis of the density", "program": "our DFT code", "known_error": "In our tests on over 100 crystals, our DFT code's and VASP's mean charges of an element differed by 0.01 e in the median, and by about 0.3 e at most, in perchlorates, where our DFT code's match a calculation with all the electrons."}, "notes": ["Sites are numbered by element in the order of the structure's list, and are given only where an element's atoms differ by 0.05 e or more.", "A Bader charge is not an oxidation state: in a salt it's usually smaller, and in an alloy it also counts how the atoms share the space.", "Our own script averages the atoms' charges, and gives any maximum of the density on a bond between two like atoms of a non-metal or metalloid to those atoms.", "Electrons between the atoms, as in an electride, count as an atom's unless the density has a maximum there.", "The remaining notes are on the crystal's structure and ground state.", "r²SCAN+U can choose the wrong magnetic order, or give one to a crystal that really has none."], "caution": "The crystal's structure or ground state is in some doubt; see the notes after the results.", "values": {"mean_charges_e": {"Mg": 1.74, "Co": 0.98, "Cr": 1.64, "O": -1.69}, "charges_of_unlike_sites_e": {"O1": -1.63, "O2": -1.59, "O3": -1.74, "O4": -1.74, "O5": -1.7, "O6": -1.65}, "mean_basin_volumes_Å3": {"Mg": 4.5, "Co": 9.8, "Cr": 8.3, "O": 13.7}}, "structure": {"cell": {"a": 8.42, "c": 4.224}, "sites": [["Mg", "2e", 0, 0.5, 0.5], ["Mg", "4k", 0.2462, 0.2462, 0.5], ["Mg", "4l", 0.2474, 0, 0], ["Mg", "4n", 0.2481, 0.5, 0], ["Co", "1b", 0, 0, 0.5], ["Cr", "1d", 0.5, 0.5, 0.5], ["O", "1a", 0, 0, 0], ["O", "1c", 0.5, 0.5, 0], ["O", "2f", 0, 0.5, 0], ["O", "4j", 0.2505, 0.2505, 0], ["O", "4m", 0.2607, 0, 0.5], ["O", "4o", 0.2558, 0.5, 0.5]], "relaxed_in": "r²SCAN+U (U = 2.3 eV on Co and 1 eV on Cr)", "starting_structure": "a calculated one from the Materials Project"}, "ground_state": {"method": "r²SCAN+U", "program": "our DFT code", "energy_above_hull_meV_per_atom": 58, "magnetic_order": "ferromagnetic", "kind_of_order_is_decided_in_this_method": false}, "notes_on_the_results": {"notes": ["The remaining notes are on the crystal's structure and ground state.", "The lowest calculated mixture of competing phases rests on the fitted energy of Co, with which that metal's compounds are usually off by 0.1 eV for each of its atoms, and seldom by over 0.3. Alloys and other metal-rich compounds of Co are left out in r²SCAN+U, and one of them might lower the mixture.", "The magnetic order is undecided, since the lowest states are too close to rank with confidence.", "The ground state's Fermi level lies about 1.1 eV below a gap of about 0.4 eV, with 2 holes between them for every 32 atoms.", "The crystal comes out as a metal with its U, which suits insulators: a U favours moments, and an order of charges or orbitals that would open a gap can be missed."]}, "run_times": {"this_property": ["Our DFT code, r²SCAN+U single point with Bader charges (32 atoms, 768 k-points, spin-polarised): 2.6 min on 16 vCPUs (AMD EPYC)."]}}